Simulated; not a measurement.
{"formula": "RbLuSe2", "space_group": "R-3m", "property": "electronic permittivity and Born charges", "method": {"name": "HSE06 perturbation theory, with the ions held, on the structure from r²SCAN+rVV10", "program": "dft", "known_error": "In our tests of HSE06 on 19 crystals without moments, the electronic permittivity was typically 2% from the measured one, and at worst 35% too low."}, "notes": ["The indices and the reflectance, at normal incidence, hold well below the gap and above the vibrations, and the polarisability is by Clausius and Mossotti's relation. A single permittivity is a mean over directions, and the single index and the reflectance follow from the mean electronic permittivity. The principal indices are listed lowest first, and the birefringence is their spread.", "Tensors have x along a and y in the plane of a and b, and a Born tensor is that of the atom at its site's listed position, with a row for each direction of the field.", "The structure's stability wasn't tested in HSE06.", "The remaining notes are on the crystal's structure and ground state.", "The gap in r²SCAN+rVV10 is typically 20 to 30% too narrow, by our tests."], "caution": "Some of these results are doubtful; see the notes after them.", "values": {"electronic_permittivity": 4.9, "refractive_index": 2.21, "principal_refractive_indices": [2.058, 2.288, 2.288], "birefringence": 0.23, "reflectance_below_the_gap": 0.143, "electronic_polarisability_Å3_per_formula_unit": 15.6, "electronic_permittivity_tensor": [[5.24, 0, 0], [0, 5.24, 0], [0, 0, 4.24]], "born_charges_e": [{"site": "Rb", "mean": 1.31, "tensor": [[1.02, 0, 0], [0, 1.02, 0], [0, 0, 1.89]]}, {"site": "Lu", "mean": 3.32, "tensor": [[4.1, 0, 0], [0, 4.1, 0], [0, 0, 1.74]]}, {"site": "Se", "mean": -2.31, "tensor": [[-2.56, 0, 0], [0, -2.56, 0], [0, 0, -1.82]]}]}, "structure": {"cell": {"a": 4.113, "c": 23.645}, "sites": [["Rb", "3a", 0, 0, 0], ["Lu", "3b", 0, 0, 0.5], ["Se", "6c", 0, 0, 0.2314]], "relaxed_in": "r²SCAN+rVV10", "starting_structure": "a measured one from the Crystallography Open Database"}, "ground_state": {"method": "r²SCAN+rVV10", "program": "dft", "energy_above_hull_meV_per_atom": 0, "magnetic_order": "none"}, "notes_on_the_results": {"notes": ["Those differ slightly, which adds to the error of any difference between the runs, and can by itself fail a check.", "The field's first k-mesh was too coarse, so HSE06's response is from a finer one."]}, "run_times": {"this_property": ["HSE06 single point (4 atoms, 25 k-points): 7 s on 16 vCPUs (AMD EPYC).", "HSE06 DFPT permittivity and Born charges with their ground state (4 atoms, 25 k-points): 2.4 min on 16 vCPUs (AMD EPYC).", "HSE06 DFPT permittivity and Born charges with their ground state (4 atoms, 100 k-points, further k-points of its own for the field's response): 53 s on 16 vCPUs (AMD EPYC).", "Together these used 55 vCPU-minutes."]}}